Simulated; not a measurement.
{"formula": "Ag4Au7Ge", "space_group": "P-1", "property": "orbital make-up of the electronic states", "method": {"name": "r²SCAN, with Löwdin's projections of the states", "program": "our DFT code", "known_error": "In our tests on 61 crystals, our DFT code and VASP agreed within 0.05 eV on a centre and 1 point on a share nine times in ten, but another choice of orbitals often changes a share by 10 to 60% of itself, and typically moves a centre by 0.1 eV, or by 0.3 for an early metal's d and 0.7 for a metal's p."}, "notes": ["Our DFT code projects the states on free atoms' orbitals, made orthogonal by Löwdin's method, and our own script averages over energy, so counts and shares are approximate.", "A shell's centre is the mean energy of the middle 80% of its filled states, over all its element's atoms, and its marks are the means around their 10% and 90% points. Its count includes its share of the bonds, so a formally empty shell has one too.", "Energies are from the Fermi level, and states are counted down to −12 eV, or −17 for Ge 4s and Ge 4p. A shell may have gaps between its marks, so its centre is a mean and needn't be a level. Weight in a distant band can pull a mark far out, and the centre too.", "Densities of states are of both spins, and are converged to about 5%, except beside narrow peaks and in dips. Those at the Fermi level are averaged over about 0.1 eV, so beside a steep edge they take in its tail.", "These states are calculated without spin–orbit coupling, which would split Au 5d."], "caution": "Some of these results are doubtful; see the notes after them.", "structure": {"cell": {"a": 5.18, "b": 5.692, "c": 8.18, "alpha": 110.88, "beta": 103.94, "gamma": 92}, "sites": [["Ag", "2i", 0.086, 0.9011, 0.3275], ["Ag", "2i", 0.0987, 0.4101, 0.3385], ["Au", "1a", 0, 0, 0], ["Au", "2i", 0.2484, 0.5627, 0.9888], ["Au", "2i", 0.4024, 0.337, 0.658], ["Au", "2i", 0.4019, 0.8362, 0.6527], ["Ge", "1d", 0.5, 0, 0]], "relaxed_in": "r²SCAN", "starting_structure": "a calculated one from the Alexandria database"}, "values": {"filled_shells": {"Ag 4d": {"electrons_per_atom": 9.9, "centre_eV": -4.52, "lower_mark_eV": -6.1, "upper_mark_eV": -3.0}, "Au 5d": {"electrons_per_atom": 9.7, "centre_eV": -4.42, "lower_mark_eV": -6.2, "upper_mark_eV": -2.6}, "Ge 4s": {"electrons_per_atom": 1.7, "centre_eV": -8.56, "lower_mark_eV": -10.6, "upper_mark_eV": -1.7}, "Ge 4p": {"electrons_per_atom": 2.9, "centre_eV": -4.0, "lower_mark_eV": -7.1, "upper_mark_eV": -0.6}}, "states_at_the_fermi_level_per_eV_per_atom": 0.29, "mean_states_per_eV_per_atom_in_ranges_from_the_fermi_level": {"−1.5 to 0 eV": 0.28, "−0.3 to 0 eV": 0.28, "0 to 0.3 eV": 0.28, "0 to 1.5 eV": 0.27}, "shares_at_the_fermi_level_percent": {"Au 5d": 18, "Ge 4p": 14, "Ag 4d": 5, "Ge 4s": 3, "the rest": 61}, "states_at_the_fermi_level_per_eV_per_atom_of_its_element": {"Ag 4d": 0.042, "Au 5d": 0.087, "Ge 4s": 0.1, "Ge 4p": 0.47}}, "ground_state": {"method": "r²SCAN", "program": "our DFT code", "energy_above_hull_meV_per_atom": 68, "magnetic_order": "none"}, "notes_on_the_results": {"notes": ["Within 1.5 eV of the Fermi level the density of states, per eV and atom and averaged over about 0.1 eV, is highest (0.32) at −1.45 eV. Within 1.5 eV of the Fermi level it is lowest (0.24) at −0.45 eV.", "The rest of the states lies in shells that aren't named, such as most elements' outer s, or in no orbital, as between the atoms. At the Fermi level it is so large that the named shells are a poor description. Most metals' empty p shells aren't projected on, so their neighbours' counts and shares take in part of that weight."]}, "run_times": {"this_property": ["Our DFT code, r²SCAN single point with density of states (12 atoms, 245 k-points, 1,404-point k-mesh for the density of states): 1.7 min on 16 vCPUs (Intel Xeon)."]}}